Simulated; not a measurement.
{"formula": "Hf6PtBi2", "space_group": "P-62m", "property": "orbital make-up of the electronic states", "method": {"name": "r²SCAN, with Löwdin's projections of the states", "program": "our DFT code", "known_error": "In our tests on 61 crystals, our DFT code and VASP agreed within 0.05 eV on a centre and 1 point on a share nine times in ten, but another choice of orbitals often changes a share by 10 to 60% of itself, and typically moves a centre by 0.1 eV, or by 0.3 for an early metal's d and 0.7 for a metal's p."}, "notes": ["Our DFT code projects the states on free atoms' orbitals, made orthogonal by Löwdin's method, and our own script averages over energy, so counts and shares are approximate.", "A shell's centre is the mean energy of the middle 80% of its filled states, over all its element's atoms, and its marks are the means around their 10% and 90% points. Its count includes its share of the bonds, so a formally empty shell has one too.", "Energies are from the Fermi level, and states are counted down to −12 eV, or −17 for Hf 5d, Bi 6s and Bi 6p. A shell may have gaps between its marks, so its centre is a mean and needn't be a level. Weight in a distant band can pull a mark far out, and the centre too.", "Densities of states are of both spins, and are converged to about 5%, except beside narrow peaks and in dips. Those at the Fermi level are averaged over about 0.1 eV, so beside a steep edge they take in its tail.", "The rest of the states lies in shells that aren't named, such as most elements' outer s, or in no orbital, as between the atoms. Most metals' empty p shells aren't projected on, so their neighbours' counts and shares take in part of that weight.", "These states are calculated without spin–orbit coupling, which would split Bi 6p, Hf 5d and Pt 5d."], "structure": {"cell": {"a": 7.87, "c": 3.684}, "sites": [["Hf", "3f", 0.3962, 0, 0], ["Hf", "3g", 0.7528, 0, 0.5], ["Pt", "1a", 0, 0, 0], ["Bi", "2d", "1/3", "2/3", 0.5]], "relaxed_in": "r²SCAN", "starting_structure": "a calculated one from the Open Quantum Materials Database"}, "values": {"filled_shells": {"Hf 5d": {"electrons_per_atom": 3.1, "centre_eV": -2.07, "lower_mark_eV": -5.5, "upper_mark_eV": -0.4}, "Pt 5d": {"electrons_per_atom": 8.7, "centre_eV": -4.7, "lower_mark_eV": -5.4, "upper_mark_eV": -3.3}, "Bi 6s": {"electrons_per_atom": 1.5, "centre_eV": -12.16, "lower_mark_eV": -12.9, "upper_mark_eV": -9.4}, "Bi 6p": {"electrons_per_atom": 3.5, "centre_eV": -3.97, "lower_mark_eV": -5.8, "upper_mark_eV": -1.7}}, "states_at_the_fermi_level_per_eV_per_atom": 0.5, "mean_states_per_eV_per_atom_in_ranges_from_the_fermi_level": {"−1.5 to 0 eV": 0.82, "−0.3 to 0 eV": 0.51, "0 to 0.3 eV": 0.54, "0 to 1.5 eV": 0.75}, "shares_at_the_fermi_level_percent": {"Hf 5d": 86, "Pt 5d": 4, "Bi 6p": 2, "the rest": 7}, "states_at_the_fermi_level_per_eV_per_atom_of_its_element": {"Hf 5d": 0.65, "Pt 5d": 0.18, "Bi 6s": 0.006, "Bi 6p": 0.047}}, "ground_state": {"method": "r²SCAN", "program": "our DFT code", "energy_above_hull_meV_per_atom": 0, "magnetic_order": "none"}, "notes_on_the_results": {"notes": ["Within 1.5 eV of the Fermi level the density of states, per eV and atom and averaged over about 0.1 eV, is highest (1.44) at −0.75 eV. It stays above half of that from −1.33 to −0.53 eV. Within 1.5 eV of the Fermi level it is lowest (0.47) at +0.65 eV."]}, "run_times": {"this_property": ["Our DFT code, r²SCAN single point with density of states (9 atoms, 250 k-points, 1,800-point k-mesh for the density of states): 41 s on 16 vCPUs (AMD EPYC)."]}}